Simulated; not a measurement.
{"formula": "Cu3VTe2Se2", "space_group": "Cmm2", "property": "surface energy and band edges", "of": {"face": "(0 0 1)", "terminations": ["half a plane of Cu, with 2 Te at 1.45 Å beneath it as cut", "half a plane of Cu, with 2 Se at 1.46 Å beneath it as cut"]}, "method": {"name": "r²SCAN on a slab", "program": "dft"}, "notes": ["The cut leaves half of one plane on each side, and a face that ends in a whole plane can have very different values.", "The cut breaks 3.0 Cu–Se (2.41 Å) and 3.0 Cu–Te (2.55 Å) bonds per nm², besides 3.0 Cu–V (2.81 to 2.93 Å) contacts, for the two new faces together.", "The slab's two sides differ, so its energy and stress are their means, and any pair of numbers is in the order of the terminations.", "The slab is bare and stoichiometric. A learned potential (PET-OMat) chose its cut.", "The values leave out spin–orbit coupling.", "The remaining notes are on the crystal's structure and ground state.", "r²SCAN puts Cu's and Ag's filled d levels too high, so such a compound's gap is typically 0.6 to 1.1 eV too narrow, and can close."], "caution": "Some of these results are doubtful; see the notes after them.", "structure": {"cell": {"a": 8.005, "b": 8.27, "c": 5.734}, "sites": [["Cu", "2a", 0, 0, 0], ["Cu", "4c", 0.25, 0.25, 0.4843], ["V", "2a", 0, 0, 0.4897], ["Te", "4d", 0.2613, 0, 0.7469], ["Se", "4e", 0, 0.2317, 0.2541]], "relaxed_in": "r²SCAN", "starting_structure": "a calculated one from the Materials Project", "slab": {"atoms": 64, "thickness_A": 22.9, "surface_cell": {"a": 8.0, "b": 8.27, "gamma": 90.0}}}, "values": {"mean_surface_energy_J_per_m2": null, "ionisation_energy_eV": null, "electron_affinity_eV": null}, "ground_state": {"method": "r²SCAN", "program": "dft", "energy_above_hull_meV_per_atom": 2, "magnetic_order": "none"}, "notes_on_the_results": {"notes": ["As cut, the slab has an electric field inside, from a polar cut or from charge that passes between its sides, and it wasn't relaxed. Another termination of this face needn't have one. Such a field tilts a slab's levels, and makes its energy depend on its thickness. So its figures are unreliable, and none is given as a value."], "on_the_method": {"known_error": "None applies, since it gives no value."}}, "run_times": {"this_property": ["The learned potential PET-OMat, first guess at the structure, which DFT may not use (8 atoms): 19 s on 4 vCPUs (Intel Xeon).", "The learned potential PET-OMat, screening and relaxations of candidate slabs, 4 runs (at most 128 atoms): from 40 s (1 face) to 3.2 min (12 faces) on 16 vCPUs (AMD EPYC), summing to 5.8 min.", "r²SCAN single point, 13 runs: from 14 s (48 atoms, 4 k-points, cell with vacuum) to 4.5 min (48 atoms, 49 k-points, cell with vacuum) on 16 vCPUs, summing to 23 min.", "r²SCAN single point, 10 runs: from 17 s (8 atoms, 150 k-points) to 4.0 min (8 atoms, 1,200 k-points) on 4 vCPUs, summing to 13 min.", "r²SCAN single point, 2 runs (cell with vacuum): 4 s (48 atoms, 16 k-points) and 5 s (32 atoms, 49 k-points) on one H100 GPU.", "r²SCAN relaxation in a fixed cell, 3 runs (cell with vacuum): from 2.5 min (32 atoms, 9 k-points, 5 steps) to 7.3 min (48 atoms, 9 k-points, 6 steps) on 4 vCPUs (Intel Xeon), summing to 13 min.", "r²SCAN relaxation in a fixed cell, 4 runs (cell with vacuum): from 32 s (24 atoms, 12 k-points, 5 steps) to 2.4 min (48 atoms, 25 k-points, 4 steps) on 16 vCPUs (Intel Xeon), summing to 5.9 min.", "r²SCAN single point with band energies, 3 runs (cell with vacuum): from 1.9 min (64 atoms, 16 k-points, bands at 13 k-points) to 5.5 min (48 atoms, 49 k-points, bands at 13 k-points) on 16 vCPUs, summing to 9.9 min.", "r²SCAN single point with band energies (8 atoms, 108 k-points, bands at 1 k-point): 18 s on 4 vCPUs (Intel Xeon).", "HSE06 single point with band energies (8 atoms, 108 k-points, bands at 7 k-points): 46 s on 16 vCPUs (AMD EPYC).", "HSE06 single point, 3 runs (cell with vacuum): from 83 s (48 atoms, 4 k-points) to 4.1 min (32 atoms, 9 k-points) on 16 vCPUs, summing to 7.2 min.", "Together these used 16 vCPU-hours and 9 s of an H100.", "These runs were for 6 cuts of its faces together."]}}